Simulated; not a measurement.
{"formula": "CaAu7Zn5", "space_group": "Imm2", "property": "plasma frequency and Fermi velocity", "method": {"name": "r²SCAN", "program": "The DFT code and BoltzTraP2 26.3.1", "known_error": "In our tests on 28 metals, its plasma frequencies missed the measured ones by 13% in the median and were mostly too high, most of all in the magnets Fe and FeSn, at 1.7 and 2.6 times the measured."}, "notes": ["BoltzTraP2 interpolated the bands from 407 irreducible k-points. The sums over the Fermi surface are at 300 K, without spin–orbit coupling. The plasma frequency is Drude's, unscreened. All electrons are taken to have one mean free path λ, which isn't calculated. Correlations that make electrons heavier are left out."], "values": {"plasma_frequency_eV": 5.67, "rms_fermi_velocity_1e5_m_per_s": 8.53, "resistivity_times_mean_free_path_1e-16_ohm_m2": 13.6, "lowest_plasma_frequency_eV": 5.4, "highest_plasma_frequency_eV": 5.84, "resistivity_times_mean_free_path_along_best_axis_1e-16_ohm_m2": 13.0, "resistivity_times_mean_free_path_along_worst_axis_1e-16_ohm_m2": 14.9}, "structure": {"cell": {"a": 5.286, "b": 9.243, "c": 9.085}, "sites": [["Ca", "2a", 0, 0, 0], ["Au", "2a", 0, 0, 0.3335], ["Au", "2a", 0, 0, 0.6586], ["Au", "2b", 0, 0.5, 0.2819], ["Au", "4d", 0, 0.3025, 0.5198], ["Au", "4d", 0, 0.3401, 0.0027], ["Zn", "2b", 0, 0.5, 0.7396], ["Zn", "8e", 0.248, 0.2501, 0.2627]], "relaxed_in": "r²SCAN", "starting_structure": "a calculated one from the Alexandria database"}, "ground_state": {"method": "r²SCAN", "program": "dft", "energy_above_hull_meV_per_atom": 11, "magnetic_order": "none"}, "notes_on_the_results": {"notes": ["The plasma frequency is 5.84 eV along c, 5.76 along b and 5.40 along a, with a root mean square of 5.67. On their own k-mesh, these sums have 0.29 states per eV and atom at the Fermi level.", "The resistivity times λ is 13.0 × 10⁻¹⁶ Ω m² along b, 13.0 along c and 14.9 along a, with a harmonic mean of 13.6."]}, "run_times": {"this_property": ["r²SCAN single point with band energies, 5 runs (13 atoms, 256 k-points): from 20 s (bands at 72 k-points) to 60 s (bands at 407 k-points) on 16 vCPUs (AMD EPYC), summing to 3.5 min.", "BoltzTraP2, band interpolation and Boltzmann transport, 3 runs (13 atoms, 6 bands): from 9 s (72 irreducible k-points) to 13 s (407 irreducible k-points) on 4 vCPUs (AMD EPYC), summing to 33 s.", "Together these used 59 vCPU-minutes."]}}